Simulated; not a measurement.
{"material": "amorphous Co₆₉Nb₁₇Si₁₄", "nominal_atomic_percent": {"Co": 69.0, "Nb": 17.0, "Si": 14.0}, "how_its_cells_were_made": "The learned potential PET-OMat-S 1.0 cooled 4 melts of about 100 atoms (starting temperature 2000 to 2300 K) at 23 to 25 K/ps, with its pressure corrected to DFT's, to 45% of their starting temperature, and then to 300 K in a few ps. VASP, in r²SCAN at one k-point, with collinear spin from a ferromagnetic start, then relaxed each glass's atoms and volume at 0 K. So fast a quench leaves more disorder than a real glass has, and the composition may really crystallise or unmix.", "cell": "Number 4 of 4. One cell's values scatter about the glass's.", "atoms_in_the_cell": {"Co": 69, "Nb": 17, "Si": 14}, "structure": {"method": "A learned potential's quench, relaxed in r²SCAN by VASP.", "cubic_cell_side_angstrom": 10.653, "positions_angstrom": {"Co": [[6.6, 3.67, 3.61], [9.5, 6.47, 6.38], [2.86, 10.65, 3.3], [2.99, 1.99, 4.9], [6.14, 9.25, 9.04], [2.55, 7.85, 3.41], [3.34, 1.49, 9.69], [6.52, 0.79, 7.35], [2.22, 1.22, 7.51], [1.48, 5.44, 6.58], [6.52, 6.82, 9.23], [9.29, 2.63, 0.9], [5.25, 7.42, 6.95], [7.2, 1.68, 4.96], [0.79, 3.04, 1.93], [1.84, 0.93, 0.96], [5.1, 1.96, 3.41], [9.88, 5.12, 1.92], [2.78, 7.44, 7.47], [4.88, 3.4, 1.36], [7.08, 5.69, 7.18], [4.42, 0.93, 1.42], [8.15, 10.55, 9.03], [9.42, 4.46, 10.16], [3.24, 3.89, 6.07], [10.24, 9.16, 9.04], [1.42, 9.36, 7.49], [2.96, 2.47, 2.52], [4.47, 9.21, 2.36], [3.08, 9.02, 5.5], [7.67, 4.14, 5.61], [6.2, 10.55, 3.21], [4.28, 7.51, 9.2], [4.62, 3.46, 9.49], [5.16, 8.43, 4.61], [10.31, 0.81, 2.08], [1.48, 0.08, 5.59], [8.28, 0.52, 0.7], [4.21, 4.13, 3.84], [8.76, 4.07, 7.76], [2.42, 3.65, 8.23], [9.99, 4.46, 5.68], [8.49, 2.17, 9.21], [3.39, 7.37, 0.93], [8.77, 6.3, 8.81], [4.59, 5.52, 0.02], [9.77, 0.85, 4.92], [6.77, 2.01, 1.56], [5.79, 5.71, 4.75], [1.01, 7.82, 5.65], [0.41, 7.21, 8.0], [8.65, 9.54, 2.42], [6.3, 10.07, 0.92], [2.71, 3.5, 0.24], [8.26, 5.7, 3.75], [1.08, 7.03, 1.52], [1.61, 4.01, 4.25], [7.93, 6.22, 0.77], [9.23, 8.02, 4.54], [10.57, 9.27, 0.84], [10.19, 0.56, 10.25], [10.32, 0.62, 7.68], [5.37, 3.06, 5.64], [10.3, 6.88, 10.38], [1.79, 8.34, 9.89], [5.93, 5.4, 2.04], [6.55, 3.13, 7.68], [7.7, 9.81, 4.91], [5.71, 7.64, 0.61]], "Nb": [[9.48, 3.21, 3.66], [3.29, 6.3, 5.2], [4.72, 0.4, 5.33], [6.92, 4.33, 9.85], [5.94, 1.31, 9.78], [2.72, 5.19, 2.18], [3.91, 9.95, 7.83], [4.69, 5.13, 7.75], [8.19, 8.55, 10.65], [8.26, 8.42, 7.56], [0.45, 9.39, 3.52], [0.67, 2.66, 6.34], [2.31, 5.86, 9.46], [0.66, 2.56, 9.58], [0.38, 6.12, 3.95], [6.95, 7.9, 2.82], [4.0, 9.72, 10.5]], "Si": [[0.78, 4.79, 0.48], [8.23, 0.95, 3.13], [7.23, 7.29, 5.43], [9.5, 7.4, 2.17], [8.61, 1.94, 6.72], [7.83, 4.16, 1.75], [4.32, 2.14, 7.58], [1.59, 10.65, 9.39], [0.11, 4.86, 8.26], [4.57, 6.9, 2.94], [1.04, 1.57, 3.77], [2.11, 9.19, 1.55], [6.17, 9.39, 6.56], [10.13, 9.54, 6.08]]}}, "density": {"method": "The volume that VASP's r²SCAN gave after the learned potential's quench.", "known_error": "Against 31 measured amorphous metals it was 3% high on average, and its root-mean-square error in a change was 9%.", "g_per_cm3": 8.3}}